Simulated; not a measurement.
{"formula": "Bi10O12(SeO4)3", "space_group": "C2", "property": "relaxed structure and formation energy", "method": {"name": "r²SCAN", "program": "dft", "known_error": "On oxides and halides in our tests, it missed measured formation enthalpies by 0.07 eV per atom and volumes by 1% on average. Its competing phases and elements may have used any of our builds. Put on one zero, their energies agreed within 0.13 meV per atom in nine of ten, but about one magnetic run in fifty ended in another state."}, "notes": ["A learned potential took the relaxation's first steps, and DFT finished it. No distortion of lower symmetry was looked for, except any that an order of spins or orbitals brings, so the crystal may be unstable against one.", "The values with spin–orbit coupling rest on a further run, with no atom moved. All the others leave it out. In our tests on four compounds of Pb, formation energies lay 0.12 eV per atom below measured enthalpies on average without the coupling, and 0.03 below with it.", "The hull is built from a list of measured and predicted phases of these elements, in the same method. Most of those were relaxed by a learned potential and then loosely by DFT, which in a few left the potential's cell as it was.", "Without spin–orbit coupling, which lowers free atoms of Tl, Pb, Bi and Po, the cohesive energy is too high.", "A label such as Bi1 counts that element's sites, in the structure's order.", "The formation energy is relative to rhombohedral Bi, trigonal Se and O₂ molecules.", "Our list of phases has no other structure of this formula, so none was compared.", "With spin–orbit coupling a gap in r²SCAN is usually too narrow, so it needn't be nearer the real one than the gap without."], "caution": "Some of these results are doubtful; see the notes after them.", "structure": {"cell": {"a": 23.791, "b": 5.706, "c": 8.502, "beta": 97}, "sites": [["Bi", "4c", 0.0347, 0, 0.3156], ["Bi", "4c", 0.077, 0.4985, 0.5877], ["Bi", "4c", 0.1463, 0.4959, 0.2398], ["Bi", "4c", 0.1933, 0.9236, 0.5443], ["Bi", "4c", 0.2412, 0.4961, 0.8152], ["Se", "2a", 0, 0.4875, 0], ["Se", "4c", 0.1304, 0.9728, 0.9177], ["O", "2b", 0, 0.2064, 0.5], ["O", "2b", 0, 0.7231, 0.5], ["O", "4c", 0.0201, 0.3278, 0.8553], ["O", "4c", 0.0526, 0.6543, 0.079], ["O", "4c", 0.0798, 0.9031, 0.7759], ["O", "4c", 0.1007, 0.274, 0.3942], ["O", "4c", 0.1077, 0.7578, 0.4154], ["O", "4c", 0.1127, 0.0972, 0.0794], ["O", "4c", 0.1686, 0.7366, 0.9735], ["O", "4c", 0.1739, 0.1518, 0.8371], ["O", "4c", 0.1771, 0.5726, 0.6336], ["O", "4c", 0.2207, 0.7593, 0.3395], ["O", "4c", 0.2235, 0.2758, 0.3129]], "relaxed_in": "r²SCAN", "before_relaxation": {"source": "a guess, made by putting other elements into another crystal's structure, and relaxing or resizing it with learned potentials", "space_group": "C2", "cell": {"a": 23.791, "b": 5.7, "c": 8.538, "beta": 97.18}, "sites": [["Bi", "4c", 0.0346, 0, 0.3152], ["Bi", "4c", 0.077, 0.4983, 0.5871], ["Bi", "4c", 0.1461, 0.4977, 0.2403], ["Bi", "4c", 0.1935, 0.927, 0.5447], ["Bi", "4c", 0.2416, 0.497, 0.8143], ["Se", "2a", 0, 0.4847, 0], ["Se", "4c", 0.1317, 0.9653, 0.9175], ["O", "2b", 0, 0.2068, 0.5], ["O", "2b", 0, 0.7226, 0.5], ["O", "4c", 0.021, 0.3244, 0.8571], ["O", "4c", 0.0523, 0.6515, 0.0821], ["O", "4c", 0.0807, 0.9012, 0.7752], ["O", "4c", 0.1008, 0.2725, 0.3944], ["O", "4c", 0.1074, 0.7573, 0.414], ["O", "4c", 0.1148, 0.0932, 0.0783], ["O", "4c", 0.1682, 0.7237, 0.9738], ["O", "4c", 0.1773, 0.1376, 0.8382], ["O", "4c", 0.1766, 0.5759, 0.6344], ["O", "4c", 0.2207, 0.7586, 0.3407], ["O", "4c", 0.2235, 0.2776, 0.315]]}}, "values": {"formation_energy_eV_per_atom": -1.18, "energy_above_hull_meV_per_atom": 0, "cohesive_energy_eV_per_atom": 3.84, "band_gap_eV": 3.14, "gap_is_direct": false, "least_direct_gap_eV": 3.21, "density_g_per_cm3": 7.86, "volume_Å3_per_atom": 15.48, "magnetic_order": "none", "formation_energy_with_spin_orbit_eV_per_atom": -1.053, "band_gap_with_spin_orbit_eV": 2.86, "least_direct_gap_with_spin_orbit_eV": 2.89, "dimensions_of_bonding": 3, "is_polar": true, "nearest_neighbours_Å": {"Se–O": 1.65, "Bi–O": 2.08}, "neighbours": {"Bi1": "8 O at 2.20 to 2.95 Å", "Bi2 and Bi3": "7 O at 2.20 to 2.95 Å [more O from 3.54 Å]", "Bi4": "7 O (4 at 2.15 to 2.39 and 3 at 2.89 to 2.96 Å) [1 more O at 3.13 Å]", "Bi5": "6 O (3 at 2.08 to 2.16 and 3 at 2.56 to 3.01 Å) [2 more O at 3.49 to 3.53 Å]", "Se1 and Se2": "4 O at 1.65 to 1.66 Å [SeO₄ tetrahedron, angles 106 to 119°]", "O1": "4 Bi (2 at 2.20 and 2 at 2.52 Å, the nearest two 115° apart)", "O2": "4 Bi (2 at 2.29 and 2 at 2.44 Å)", "O3 and O10": "1 Se at 1.65 to 1.66 Å and 2 Bi (1 at 2.56 to 2.62 and 1 at 2.90 to 2.95 Å)", "O4, O5 and O8": "1 Se at 1.65 Å and 2 Bi at 2.63 to 2.95 Å", "O6 and O11": "3 Bi at 2.08 to 2.40 Å", "O7": "4 Bi at 2.26 to 2.39 Å", "O9": "1 Se at 1.66 Å and 3 Bi (1 at 2.69, 1 at 2.75 and 1 at 3.01 Å)", "O12": "4 Bi (3 at 2.15 to 2.40 and 1 at 2.89 Å)", "O13": "4 Bi (3 at 2.16 to 2.35 and 1 at 2.96 Å)"}, "shortest_distances_of_other_pairs_Å": {"Bi–Bi": 3.45}, "lowest_mixture_of_other_formulas": [{"formula": "Bi14O16(SeO4)5", "space_group": "C2", "share_of_atoms": 0.849, "formation_energy_eV_per_atom": -1.154, "structure_is_by_analogy": true}, {"formula": "Bi14O20(SeO4)", "space_group": "P1", "share_of_atoms": 0.151, "formation_energy_eV_per_atom": -1.258, "structure_is_by_analogy": true}], "energy_above_that_mixture_meV_per_atom": -10}, "notes_on_the_results": {"notes": ["Through its 6 to 8 O, each Bi shares edges with 4 to 8 Bi, and corners with 1 to 5 Bi and 1 to 4 Se. Through its 4 O, Se1 shares corners with 8 Bi. Through its 4 O, Se2 shares corners with 9 Bi.", "The relaxed crystal is itself among the listed phases, one built by analogy with a form of Bi₁₀Mo₃O₂₄.", "No moments survive from a start with parallel spins.", "The band gap is indirect, from Γ to the zone-boundary point k = (1, 0, −0.5). The least direct gap lies at a point near k = (0.67, 0, −0.4). Here k is in the reciprocal axes of the conventional cell.", "Its band edges weren't searched for again with spin–orbit coupling, so its gap with that may be too wide.", "Without spin–orbit coupling, a wide gap in r²SCAN of an oxide of Bi is typically within about 10% of the measured edge of absorption."]}, "run_times": {"relaxation_and_ground_state": ["The learned potential PET-MAD, first guess at the structure, which DFT may not use (37 atoms): 12 s on 4 vCPUs (AMD EPYC).", "r²SCAN single point (37 atoms, 25 k-points, spin-polarised): 30 s on 16 vCPUs (AMD EPYC).", "r²SCAN single point (37 atoms, 15 k-points): 36 s on 4 vCPUs (AMD EPYC).", "r²SCAN relaxation, 2 runs (37 atoms): 42 s (80 k-points, 2 steps) and 59 s (25 k-points, 10 steps) on 16 vCPUs (AMD EPYC).", "r²SCAN single point with band energies, 2 runs (37 atoms, 25 k-points): 47 s (bands at 51 k-points) and 55 s (bands at 75 k-points) on 16 vCPUs (AMD EPYC).", "r²SCAN+SOC single point with band energies (37 atoms, 15 k-points, bands at 11 k-points): 63 s on 16 vCPUs (AMD EPYC).", "Together these used 82 vCPU-minutes."]}}